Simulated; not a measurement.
{"formula": "Zr2Ni3Pt3", "space_group": "Pmmm", "property": "plasma frequency and Fermi velocity", "method": {"name": "r²SCAN", "program": "The DFT code and BoltzTraP2 26.3.1", "known_error": "In our tests on 28 metals, its plasma frequencies missed the measured ones by 13% in the median and were mostly too high, most of all in the magnets Fe and FeSn, at 1.7 and 2.6 times the measured."}, "notes": ["BoltzTraP2 interpolated the bands from 5355 irreducible k-points. The sums over the Fermi surface are at 300 K, without spin–orbit coupling. The plasma frequency is Drude's, unscreened. All electrons are taken to have one mean free path λ, which isn't calculated. Correlations that make electrons heavier are left out."], "structure": {"cell": {"a": 3.862, "b": 3.923, "c": 7.75}, "sites": [["Zr", "2q", 0, 0, 0.244], ["Ni", "1b", 0.5, 0, 0], ["Ni", "2t", 0.5, 0.5, 0.246], ["Pt", "1d", 0.5, 0, 0.5], ["Pt", "1e", 0, 0.5, 0], ["Pt", "1g", 0, 0.5, 0.5]], "relaxed_in": "r²SCAN", "starting_structure": "a calculated one from the Alexandria database"}, "values": {"plasma_frequency_eV": 2.22, "rms_fermi_velocity_1e5_m_per_s": 3.17, "resistivity_times_mean_free_path_1e-16_ohm_m2": 49.1, "lowest_plasma_frequency_eV": 1.83, "highest_plasma_frequency_eV": 2.39, "resistivity_times_mean_free_path_along_best_axis_1e-16_ohm_m2": 38.5, "resistivity_times_mean_free_path_along_worst_axis_1e-16_ohm_m2": 74.7}, "ground_state": {"method": "r²SCAN", "program": "dft", "energy_above_hull_meV_per_atom": 35, "magnetic_order": "none"}, "notes_on_the_results": {"notes": ["The plasma frequency is 2.39 eV along c, 2.39 along b and 1.83 along a, with a root mean square of 2.22. On their own k-mesh, these sums have 0.28 states per eV and atom at the Fermi level.", "The resistivity times λ is 38.5 × 10⁻¹⁶ Ω m² along b, 45.9 along c and 74.7 along a, with a harmonic mean of 49.1."]}, "run_times": {"this_property": ["r²SCAN single point with band energies (8 atoms, 392 k-points, bands at 117 k-points): 26 s on 4 vCPUs (AMD EPYC).", "r²SCAN single point with band energies, 13 runs (8 atoms, 392 k-points): from 9 s (bands at 300 k-points) to 21 s (bands at 1,071 k-points) on 16 vCPUs (AMD EPYC), summing to 3.5 min.", "BoltzTraP2, band interpolation and Boltzmann transport, 4 runs (8 atoms, 5 bands): from 6 s (117 irreducible k-points) to 28 s (1,956 irreducible k-points) on 4 vCPUs (AMD EPYC), summing to 57 s.", "BoltzTraP2, band interpolation and Boltzmann transport (8 atoms, 5 bands, 5,355 irreducible k-points): 98 s on 32 vCPUs (AMD EPYC).", "Together these used 1.9 vCPU-hours."]}}